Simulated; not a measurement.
{"series": "infrared bands: on several surfaces: Hf(OMe)₄ monomer binds at X–H and loses OMe as MeOH", "what_changes": "the surface", "about": "These values are gathered from the members' own records, and the series may have further members that aren't given here. A pair of members is compared in the methods that have both. The methods disagree on it if two put it in opposite orders, each by more than any stated margin, and it's otherwise too close to tell if one is within that margin. Signs are counted likewise. A percentage is null where the mean size is within the margin. Agreement between methods doesn't show that they're right.", "quantities": [{"quantity": "the harmonic wavenumber of the mean C–H stretch of CH₃ on O, after the step, in cm⁻¹", "methods_and_checks": [{"for": ["Si(100)-(2×1), with one H on each dimer atom"], "about": "Plane-wave PAW DFT on slabs in VASP 6.6.1, with each method's force constants at its own minimum, for the atoms around the named group alone. In the quantity's name, M stands for an added group's central atom, A for one of the face's own atoms other than C, N, O or a chalcogen, and Hal for a halogen. A mean is over r²SCAN+rVV10's modes of that motion, by our code's assignment, whatever their phase or intensity, so neither it nor a highest mode need be where a member's band peaks. The other methods' modes are matched to those. Anharmonicity, which these values lack, lowers a stretch of H by about 4%, or more if it's hydrogen-bonded. Against 31 measured bands of groups on semiconductors, r²SCAN+rVV10's wavenumbers (with anharmonicity for stretches of H, and otherwise harmonic) are a median 0.6% off, or 12 cm⁻¹, with 12 too high. 30 are within 6%, and the worst is 7% off. Of 23 differences of 20 cm⁻¹ or more between like bands, 23 have the right sign, and their median error is 30%. That passed our marks, which were a median of 2.5%, nine in ten within 6%, four signs in five, and differences to 50%."}, {"for": ["hydroxylated monoclinic HfO₂(-111), with 2.3 terminal OH and 2.3 bridging OH per nm²", "hydroxylated α-Al₂O₃(0001), with 15.3 bridging OH per nm²", "α-cristobalite SiO₂(101) with 4.9 single silanols per nm²", "β-Si₃N₄(0001) with 6.0 NH₂ and 6.0 NH per nm²"], "about": "Plane-wave PAW DFT on slabs in VASP 6.6.1, with each method's force constants at its own minimum, for the atoms around the named group alone. In the quantity's name, M stands for an added group's central atom, A for one of the face's own atoms other than C, N, O or a chalcogen, and Hal for a halogen. A mean is over r²SCAN+rVV10's modes of that motion, by our code's assignment, whatever their phase or intensity, so neither it nor a highest mode need be where a member's band peaks. The other methods' modes are matched to those. Anharmonicity, which these values lack, lowers a stretch of H by about 4%, or more if it's hydrogen-bonded. Against 27 measured bands of groups on oxides and nitrides, mostly as powders or films, r²SCAN+rVV10's wavenumbers (with anharmonicity for stretches of H, and otherwise harmonic) are a median 1.5% off, or 27 cm⁻¹, with 11 too high. 25 are within 6%, and the worst is 9% off. Of 24 differences of 20 cm⁻¹ or more between like bands, 19 have the right sign, and their median error is 60%. 2 more measured bands couldn't be matched with a calculated one. 1 hadn't finished, and couldn't turn the verdict. That missed our marks, which were a median of 2.5%, nine in ten within 6%, four signs in five, and differences to 50%."}], "members": [{"member": "Si(100)-(2×1), with one H on each dimer atom", "r²SCAN+rVV10": 3033.0, "rev-vdW-DF2": 2951.0, "PBEsol": 2958.0}, {"member": "hydroxylated monoclinic HfO₂(-111), with 2.3 terminal OH and 2.3 bridging OH per nm²", "note": "Its own record lists a doubt.", "r²SCAN+rVV10": 3042.0, "rev-vdW-DF2": 2962.0, "PBEsol": 2964.0}, {"member": "hydroxylated α-Al₂O₃(0001), with 15.3 bridging OH per nm²", "r²SCAN+rVV10": 2981.0, "rev-vdW-DF2": 2905.0, "PBEsol": 2921.0}, {"member": "α-cristobalite SiO₂(101) with 4.9 single silanols per nm²", "note": "Its own record lists a doubt.", "r²SCAN+rVV10": 3034.0, "rev-vdW-DF2": 2954.0, "PBEsol": 2965.0}, {"member": "β-Si₃N₄(0001) with 6.0 NH₂ and 6.0 NH per nm²", "r²SCAN+rVV10": 2969.0, "rev-vdW-DF2": 2887.0, "PBEsol": 2895.0}], "agreement": {"margin": 10.0, "all methods": {"on_each_member's_sign": {"agree": 5, "disagree": 0}, "on_each_pair's_order": {"agree": 7, "disagree": 0, "too_close_to_tell": 3}}, "rev-vdW-DF2 against r²SCAN+rVV10": {"on_each_member's_sign": {"agree": 5, "disagree": 0}, "on_each_pair's_order": {"agree": 7, "disagree": 0, "too_close_to_tell": 3}, "mean_difference": -80.0, "mean_absolute_difference_as_percent_of_the_mean_size": 2.7, "mean_absolute_difference_in_changes_between_members_as_percent_of_their_mean_size": 7.0}, "PBEsol against r²SCAN+rVV10": {"on_each_member's_sign": {"agree": 5, "disagree": 0}, "on_each_pair's_order": {"agree": 7, "disagree": 0, "too_close_to_tell": 3}, "mean_difference": -71.2, "mean_absolute_difference_as_percent_of_the_mean_size": 2.4, "mean_absolute_difference_in_changes_between_members_as_percent_of_their_mean_size": 21.1}}}, {"quantity": "the harmonic wavenumber of the mean umbrella of CH₃ on O, after the step, in cm⁻¹", "methods_and_checks": [{"for": ["Si(100)-(2×1), with one H on each dimer atom"], "about": "Plane-wave PAW DFT on slabs in VASP 6.6.1, with each method's force constants at its own minimum, for the atoms around the named group alone. In the quantity's name, M stands for an added group's central atom, A for one of the face's own atoms other than C, N, O or a chalcogen, and Hal for a halogen. A mean is over r²SCAN+rVV10's modes of that motion, by our code's assignment, whatever their phase or intensity, so neither it nor a highest mode need be where a member's band peaks. The other methods' modes are matched to those. Anharmonicity, which these values lack, lowers a stretch of H by about 4%, or more if it's hydrogen-bonded. Against 31 measured bands of groups on semiconductors, r²SCAN+rVV10's wavenumbers (with anharmonicity for stretches of H, and otherwise harmonic) are a median 0.6% off, or 12 cm⁻¹, with 12 too high. 30 are within 6%, and the worst is 7% off. Of 23 differences of 20 cm⁻¹ or more between like bands, 23 have the right sign, and their median error is 30%. That passed our marks, which were a median of 2.5%, nine in ten within 6%, four signs in five, and differences to 50%."}, {"for": ["hydroxylated monoclinic HfO₂(-111), with 2.3 terminal OH and 2.3 bridging OH per nm²", "hydroxylated α-Al₂O₃(0001), with 15.3 bridging OH per nm²", "α-cristobalite SiO₂(101) with 4.9 single silanols per nm²", "β-Si₃N₄(0001) with 6.0 NH₂ and 6.0 NH per nm²"], "about": "Plane-wave PAW DFT on slabs in VASP 6.6.1, with each method's force constants at its own minimum, for the atoms around the named group alone. In the quantity's name, M stands for an added group's central atom, A for one of the face's own atoms other than C, N, O or a chalcogen, and Hal for a halogen. A mean is over r²SCAN+rVV10's modes of that motion, by our code's assignment, whatever their phase or intensity, so neither it nor a highest mode need be where a member's band peaks. The other methods' modes are matched to those. Anharmonicity, which these values lack, lowers a stretch of H by about 4%, or more if it's hydrogen-bonded. Against 27 measured bands of groups on oxides and nitrides, mostly as powders or films, r²SCAN+rVV10's wavenumbers (with anharmonicity for stretches of H, and otherwise harmonic) are a median 1.5% off, or 27 cm⁻¹, with 11 too high. 25 are within 6%, and the worst is 9% off. Of 24 differences of 20 cm⁻¹ or more between like bands, 19 have the right sign, and their median error is 60%. 2 more measured bands couldn't be matched with a calculated one. 1 hadn't finished, and couldn't turn the verdict. That missed our marks, which were a median of 2.5%, nine in ten within 6%, four signs in five, and differences to 50%."}], "members": [{"member": "Si(100)-(2×1), with one H on each dimer atom", "r²SCAN+rVV10": 1470.0, "rev-vdW-DF2": 1427.0, "PBEsol": 1406.0}, {"member": "hydroxylated monoclinic HfO₂(-111), with 2.3 terminal OH and 2.3 bridging OH per nm²", "note": "Its own record lists a doubt.", "r²SCAN+rVV10": 1465.0, "rev-vdW-DF2": 1421.0, "PBEsol": 1398.0}, {"member": "hydroxylated α-Al₂O₃(0001), with 15.3 bridging OH per nm²", "r²SCAN+rVV10": 1459.0, "rev-vdW-DF2": 1417.0, "PBEsol": 1395.0}, {"member": "α-cristobalite SiO₂(101) with 4.9 single silanols per nm²", "note": "Its own record lists a doubt.", "r²SCAN+rVV10": 1472.0, "rev-vdW-DF2": 1429.0, "PBEsol": 1408.0}, {"member": "β-Si₃N₄(0001) with 6.0 NH₂ and 6.0 NH per nm²", "r²SCAN+rVV10": 1461.0, "rev-vdW-DF2": 1419.0, "PBEsol": 1396.0}], "agreement": {"margin": 10.0, "all methods": {"on_each_member's_sign": {"agree": 5, "disagree": 0}, "on_each_pair's_order": {"agree": 1, "disagree": 0, "too_close_to_tell": 9}}, "rev-vdW-DF2 against r²SCAN+rVV10": {"on_each_member's_sign": {"agree": 5, "disagree": 0}, "on_each_pair's_order": {"agree": 1, "disagree": 0, "too_close_to_tell": 9}, "mean_difference": -42.8, "mean_absolute_difference_as_percent_of_the_mean_size": 2.9, "mean_absolute_difference_in_changes_between_members_as_percent_of_their_mean_size": null}, "PBEsol against r²SCAN+rVV10": {"on_each_member's_sign": {"agree": 5, "disagree": 0}, "on_each_pair's_order": {"agree": 3, "disagree": 0, "too_close_to_tell": 7}, "mean_difference": -64.8, "mean_absolute_difference_as_percent_of_the_mean_size": 4.4, "mean_absolute_difference_in_changes_between_members_as_percent_of_their_mean_size": null}}}, {"quantity": "the harmonic wavenumber of the highest heavy-atom stretch of CH₃ on O, after the step, in cm⁻¹", "methods_and_checks": [{"for": ["Si(100)-(2×1), with one H on each dimer atom"], "about": "Plane-wave PAW DFT on slabs in VASP 6.6.1, with each method's force constants at its own minimum, for the atoms around the named group alone. In the quantity's name, M stands for an added group's central atom, A for one of the face's own atoms other than C, N, O or a chalcogen, and Hal for a halogen. A mean is over r²SCAN+rVV10's modes of that motion, by our code's assignment, whatever their phase or intensity, so neither it nor a highest mode need be where a member's band peaks. The other methods' modes are matched to those. Anharmonicity, which these values lack, lowers a stretch of H by about 4%, or more if it's hydrogen-bonded. Against 31 measured bands of groups on semiconductors, r²SCAN+rVV10's wavenumbers (with anharmonicity for stretches of H, and otherwise harmonic) are a median 0.6% off, or 12 cm⁻¹, with 12 too high. 30 are within 6%, and the worst is 7% off. Of 23 differences of 20 cm⁻¹ or more between like bands, 23 have the right sign, and their median error is 30%. That passed our marks, which were a median of 2.5%, nine in ten within 6%, four signs in five, and differences to 50%."}, {"for": ["hydroxylated monoclinic HfO₂(-111), with 2.3 terminal OH and 2.3 bridging OH per nm²", "hydroxylated α-Al₂O₃(0001), with 15.3 bridging OH per nm²", "α-cristobalite SiO₂(101) with 4.9 single silanols per nm²", "β-Si₃N₄(0001) with 6.0 NH₂ and 6.0 NH per nm²"], "about": "Plane-wave PAW DFT on slabs in VASP 6.6.1, with each method's force constants at its own minimum, for the atoms around the named group alone. In the quantity's name, M stands for an added group's central atom, A for one of the face's own atoms other than C, N, O or a chalcogen, and Hal for a halogen. A mean is over r²SCAN+rVV10's modes of that motion, by our code's assignment, whatever their phase or intensity, so neither it nor a highest mode need be where a member's band peaks. The other methods' modes are matched to those. Anharmonicity, which these values lack, lowers a stretch of H by about 4%, or more if it's hydrogen-bonded. Against 27 measured bands of groups on oxides and nitrides, mostly as powders or films, r²SCAN+rVV10's wavenumbers (with anharmonicity for stretches of H, and otherwise harmonic) are a median 1.5% off, or 27 cm⁻¹, with 11 too high. 25 are within 6%, and the worst is 9% off. Of 24 differences of 20 cm⁻¹ or more between like bands, 19 have the right sign, and their median error is 60%. 2 more measured bands couldn't be matched with a calculated one. 1 hadn't finished, and couldn't turn the verdict. That missed our marks, which were a median of 2.5%, nine in ten within 6%, four signs in five, and differences to 50%."}], "members": [{"member": "Si(100)-(2×1), with one H on each dimer atom", "r²SCAN+rVV10": 1223.0, "rev-vdW-DF2": 1189.0, "PBEsol": 1225.0}, {"member": "hydroxylated monoclinic HfO₂(-111), with 2.3 terminal OH and 2.3 bridging OH per nm²", "note": "Its own record lists a doubt.", "r²SCAN+rVV10": 1201.0, "rev-vdW-DF2": 1171.0, "PBEsol": 1202.0}, {"member": "hydroxylated α-Al₂O₃(0001), with 15.3 bridging OH per nm²", "r²SCAN+rVV10": 1192.0, "rev-vdW-DF2": 1159.0, "PBEsol": 1190.0}, {"member": "α-cristobalite SiO₂(101) with 4.9 single silanols per nm²", "note": "Its own record lists a doubt.", "r²SCAN+rVV10": 1213.0, "rev-vdW-DF2": 1181.0, "PBEsol": 1214.0}, {"member": "β-Si₃N₄(0001) with 6.0 NH₂ and 6.0 NH per nm²", "r²SCAN+rVV10": 1141.0, "rev-vdW-DF2": 1110.0}], "agreement": {"margin": 10.0, "all methods": {"on_each_member's_sign": {"agree": 5, "disagree": 0}, "on_each_pair's_order": {"agree": 7, "disagree": 0, "too_close_to_tell": 3}}, "rev-vdW-DF2 against r²SCAN+rVV10": {"on_each_member's_sign": {"agree": 5, "disagree": 0}, "on_each_pair's_order": {"agree": 7, "disagree": 0, "too_close_to_tell": 3}, "mean_difference": -32.0, "mean_absolute_difference_as_percent_of_the_mean_size": 2.7, "mean_absolute_difference_in_changes_between_members_as_percent_of_their_mean_size": 5.4}, "PBEsol against r²SCAN+rVV10": {"on_each_member's_sign": {"agree": 4, "disagree": 0}, "on_each_pair's_order": {"agree": 4, "disagree": 0, "too_close_to_tell": 2}, "mean_difference": 0.5, "mean_absolute_difference_as_percent_of_the_mean_size": 0.1, "mean_absolute_difference_in_changes_between_members_as_percent_of_their_mean_size": 11.4}}}]}